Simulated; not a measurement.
{"material": "amorphous SiO₂/largely crystalline HfO₂ with an oxide layer of 75% Ge and 25% Ta", "family": "dipole layers between amorphous silica and largely crystalline hafnia", "design": {"dopant": "Ta", "codopant": "Ge", "share": 75}, "added_cations_1e14_per_cm2": {"Ge": 5.44, "Ta": 1.81}, "method": "Learned potentials made this structure. NEP89 quenched the two films, and PET-MAD relaxed them, and then, with every mass set to 25 u, melted the middle of the stack at 5000 K, held it at 3200 K for 4.5 ps, cooled it to 1400 K in 9 ps and then to 100 K, and relaxed it. r²SCAN at 500 eV (PAW, Γ point, dipole correction) then relaxed it for up to 12 steps, towards 0.12 eV/Å. Atoms tagged 0 stayed where the potentials put them, and those tagged 2 moved as one body. The undoped stacks' and crystalline oxides' values were calculated beforehand in the DFT code, with the same PAW files. A threshold shift is the vacuum step of a blank, which is the same stack with a layer of HfO₂, less this stack's.", "check_against_measurements": "This method missed its check: for six elements, differences between mean shifts were 0.32 V off, where 0.25 was allowed and predicting no change gives 0.44. That supports a large change's direction, and not its size. The other quantities are unchecked. No measured shift was compared for Ge.", "limits": "There is no silicon channel, gate metal or fixed charge, and the layer was put at the interface by hand. The potentials have no explicit long-range electrostatics. PET-MAD's energies favour large dipoles more than r²SCAN's do, so it probably exaggerates differences between layers. The slab's free faces can set its gap. The melt's height is fixed by an assumed volume for each oxide, which the added thickness mostly repeats.", "note": "This is one small glass. Its step scatters from glass to glass by 0.6 to 1.2 V, depending on the layer, so only the mean of many is a prediction. A state's shares are as the DFT code divides it among the atoms, and another division would give other shares.", "zero_of_the_shifts": "The blank only adds HfO₂ to HfO₂, which should shift nothing, yet its vacuum step lies 0.26 ± 0.05 V from that of the stack with no layer, for an unknown cause. So the zero of these shifts is unsure by about that much, and those from the blank were mostly more negative than the measured ones. This layer's mean shift is negative from the blank and positive from the stack with no layer, so the calculation doesn't show which way it moves a threshold.", "threshold_shift_of_all_cells_V": {"mean": -0.209, "standard_error": 0.072, "cells": 126, "mean_from_the_stack_with_no_layer": 0.06}, "r2SCAN": {"vacuum_step_hafnia_less_silica_eV": -1.579, "slab_gap_eV": 3.992, "highest_filled_state_shares": {"O": 0.94, "Si": 0.0, "Hf": 0.06, "Ge": 0.0, "Ta": 0.0}, "lowest_empty_state_shares": {"O": 0.38, "Si": 0.0, "Hf": 0.19, "Ge": 0.01, "Ta": 0.41}, "threshold_shift_V": 0.289, "largest_force_left_eV_per_angstrom": 0.372, "dopants": {"Ge": {"effective_coordination_number": 3.99, "oxygen_bond_angstrom": 1.75, "share_of_its_oxygens_on_Si": 0.39, "share_of_its_oxygens_on_Hf": 0.48}, "Ta": {"effective_coordination_number": 4.72, "oxygen_bond_angstrom": 1.921, "share_of_its_oxygens_on_Si": 0.0, "share_of_its_oxygens_on_Hf": 0.8}}, "Si_O_Si_bridges": 43, "oxygens_on_one_Si": 10, "O_O_bonds": 0}, "structure_from_the_learned_potentials": {"cell_angstrom": [10.5, 10.5, 29.0], "elements": "O Si O Si O O O Si Si Si Si O O O O O O O Si O O O O O O O O Si Si O O O Si Si Si Si O O O O O Si O Si Si O O Si O O O Si Si Si O O Si O O O O O O O O O O Si Si O O Si O O O Hf Hf O O O O Hf Hf O O Hf O O O Hf Hf O Hf O O O O O O Hf Hf Hf O Hf Hf O O O O O O O O O Hf Hf Hf O O O O Hf Hf O O O Hf O O Hf O Hf Hf O Hf O O O O Hf O O O O O Ge Ge Ge O O O Ta Ta O O O O O O O O O Ge Ge O O Ge O O", "tags": "0001110010001000011100110010001011000011000011100001111111001111101111101221112211222212211111211122221112111111111222212222221111212121221222221111111111111111111111111", "positions_angstrom": [[5.39, 8.342, 5.641], [2.246, 3.444, 5.724], [2.34, 6.485, 7.709], [3.617, 8.739, 10.677], [9.081, 5.391, 10.407], [6.691, 9.258, 12.167], [1.194, 2.421, 5.007], [0.856, 8.887, 6.223], [7.747, 4.674, 9.866], [4.861, 2.137, 6.339], [2.404, 6.354, 6.08], [0.125, 1.775, 7.332], [9.768, 9.194, 10.063], [1.341, 10.381, 5.785], [5.27, 7.155, 7.956], [6.27, 3.005, 6.351], [5.158, 4.375, 8.199], [3.172, 3.72, 9.836], [2.183, 0.778, 10.684], [3.27, 9.21, 15.678], [3.773, 2.955, 5.432], [7.704, 4.504, 8.235], [1.615, 1.226, 14.216], [3.922, 5.529, 11.484], [3.962, 6.274, 5.711], [1.108, 8.76, 7.82], [2.452, 7.8, 10.037], [6.443, 4.4, 7.204], [5.823, 9.786, 6.254], [7.312, 9.922, 5.665], [7.595, 0.13, 10.149], [1.628, 7.661, 5.484], [5.519, 5.383, 11.74], [6.422, 2.712, 11.373], [0.986, 2.712, 8.312], [5.941, 8.342, 8.812], [6.418, 5.698, 6.212], [5.719, 9.681, 7.883], [3.237, 10.196, 10.096], [9.038, 10.364, 12.322], [4.353, 1.982, 7.89], [0.433, 1.247, 5.828], [5.031, 0.62, 5.781], [8.786, 10.09, 6.218], [10.234, 9.525, 11.588], [5.1, 8.356, 10.169], [3.882, 8.621, 12.321], [1.553, 7.498, 8.722], [9.752, 8.802, 5.955], [9.444, 0.815, 5.366], [1.853, 4.984, 5.389], [2.666, 4.544, 11.164], [0.064, 5.302, 9.793], [7.637, 8.067, 15.106], [0.071, 8.121, 12.333], [3.112, 1.462, 11.835], [7.522, 0.06, 11.769], [5.365, 2.449, 10.183], [0.121, 3.906, 8.959], [8.699, 10.322, 7.833], [7.535, 8.23, 9.054], [6.439, 5.506, 10.393], [5.836, 3.897, 12.333], [0.186, 6.696, 9.001], [1.541, 1.707, 9.513], [2.088, 3.343, 7.323], [1.319, 5.343, 10.799], [8.438, 9.587, 9.232], [4.472, 3.145, 9.027], [7.755, 3.232, 10.614], [6.777, 1.41, 12.26], [5.295, 6.881, 6.354], [5.727, 1.424, 16.072], [7.707, 0.584, 23.989], [7.379, 9.334, 22.176], [5.054, 5.961, 19.81], [4.878, 10.149, 16.702], [0.734, 7.611, 20.169], [10.148, 0.589, 23.938], [4.851, 9.34, 21.979], [3.517, 7.397, 20.194], [5.901, 5.395, 16.827], [1.017, 4.084, 22.464], [2.456, 4.082, 23.991], [4.898, 7.588, 23.938], [8.853, 5.834, 23.564], [1.786, 7.012, 17.606], [7.707, 4.084, 23.993], [2.13, 2.334, 22.177], [8.802, 2.297, 19.909], [7.132, 8.057, 18.445], [6.076, 8.448, 14.589], [9.636, 5.823, 19.94], [3.387, 0.79, 20.412], [2.457, 0.583, 23.991], [6.846, 9.884, 17.346], [5.964, 0.498, 20.422], [8.586, 0.364, 20.228], [7.379, 2.335, 22.177], [3.602, 5.833, 23.566], [3.603, 9.332, 23.564], [6.267, 4.085, 22.466], [4.369, 5.611, 15.506], [2.112, 0.798, 18.798], [9.805, 9.423, 19.907], [2.129, 9.334, 22.176], [0.775, 0.311, 20.201], [6.05, 7.82, 20.312], [2.646, 9.337, 18.808], [10.249, 5.223, 18.109], [4.521, 0.599, 18.382], [3.082, 1.058, 16.51], [5.558, 4.056, 20.349], [2.753, 2.779, 18.609], [4.984, 2.133, 19.791], [1.016, 0.584, 22.465], [8.853, 2.334, 23.566], [10.148, 4.089, 23.935], [10.102, 2.341, 21.98], [8.666, 7.597, 19.826], [7.708, 7.584, 23.99], [1.017, 7.584, 22.463], [8.852, 9.334, 23.565], [2.457, 7.582, 23.989], [10.101, 9.343, 21.979], [10.101, 5.843, 21.979], [4.517, 9.502, 19.917], [8.394, 9.503, 15.262], [7.11, 2.27, 18.78], [2.53, 6.104, 16.033], [2.129, 5.832, 22.176], [3.705, 2.907, 16.417], [6.267, 7.584, 22.465], [9.119, 9.214, 17.963], [6.266, 0.583, 22.464], [6.717, 6.038, 18.593], [7.38, 5.833, 22.178], [10.148, 7.589, 23.935], [5.101, 8.563, 18.113], [3.602, 2.333, 23.566], [4.852, 2.34, 21.982], [4.897, 4.088, 23.937], [4.898, 0.585, 23.937], [4.851, 5.842, 21.981], [8.532, 1.572, 16.655], [10.487, 7.649, 14.026], [8.444, 10.358, 16.777], [5.517, 8.244, 12.914], [0.51, 9.114, 14.832], [2.024, 4.233, 16.619], [1.025, 10.477, 11.484], [1.733, 10.334, 15.549], [1.062, 3.922, 18.446], [10.478, 2.433, 18.681], [1.182, 6.51, 14.608], [7.24, 4.029, 16.254], [1.031, 4.514, 20.219], [4.163, 5.695, 18.078], [0.848, 0.151, 17.156], [3.815, 2.872, 14.459], [2.142, 3.769, 12.493], [5.93, 6.568, 12.746], [2.181, 7.678, 19.131], [6.913, 2.458, 16.965], [7.232, 7.214, 16.46], [5.238, 3.41, 17.57], [2.675, 2.31, 13.295], [8.766, 7.223, 14.269], [8.604, 4.229, 20.308]]}, "structure_after_r2SCAN": {"cell_angstrom": [10.5, 10.5, 29.0], "elements": "O Si O Si O O O Si Si Si Si O O O O O O O Si O O O O O O O O Si Si O O O Si Si Si Si O O O O O Si O Si Si O O Si O O O Si Si Si O O Si O O O O O O O O O O Si Si O O Si O O O Hf Hf O O O O Hf Hf O O Hf O O O Hf Hf O Hf O O O O O O Hf Hf Hf O Hf Hf O O O O O O O O O Hf Hf Hf O O O O Hf Hf O O O Hf O O Hf O Hf Hf O Hf O O O O Hf O O O O O Ge Ge Ge O O O Ta Ta O O O O O O O O O Ge Ge O O Ge O O", "tags": "0001110010001000011100110010001011000011000011100001111111001111101111101221112211222212211111211122221112111111111222212222221111212121221222221111111111111111111111111", "positions_angstrom": [[5.39, 8.342, 5.641], [2.246, 3.444, 5.724], [2.34, 6.485, 7.709], [3.593, 8.849, 10.671], [9.091, 5.402, 10.373], [6.743, 9.276, 12.202], [1.194, 2.421, 5.007], [0.856, 8.887, 6.223], [7.738, 4.697, 9.866], [4.861, 2.137, 6.339], [2.404, 6.354, 6.08], [0.125, 1.775, 7.332], [9.692, 9.256, 10.154], [1.341, 10.381, 5.785], [5.27, 7.155, 7.956], [6.27, 3.005, 6.351], [5.158, 4.375, 8.199], [3.129, 3.767, 9.76], [2.123, 0.881, 10.785], [2.61, 10.216, 15.994], [3.773, 2.955, 5.432], [7.704, 4.504, 8.235], [1.04, 1.889, 14.195], [3.915, 5.594, 11.398], [3.962, 6.274, 5.711], [1.108, 8.76, 7.82], [2.431, 7.934, 10.005], [6.443, 4.4, 7.204], [5.823, 9.786, 6.254], [7.312, 9.922, 5.665], [7.498, 0.166, 10.121], [1.628, 7.661, 5.484], [5.5, 5.459, 11.714], [6.338, 2.78, 11.391], [0.986, 2.712, 8.312], [5.941, 8.342, 8.812], [6.418, 5.698, 6.212], [5.719, 9.681, 7.883], [3.247, 10.358, 10.229], [8.952, 10.642, 12.287], [4.353, 1.982, 7.89], [0.433, 1.247, 5.828], [5.031, 0.62, 5.781], [8.786, 10.09, 6.218], [10.118, 9.692, 11.665], [5.068, 8.436, 10.15], [3.844, 8.684, 12.296], [1.553, 7.498, 8.722], [9.752, 8.802, 5.955], [9.444, 0.815, 5.366], [1.853, 4.984, 5.389], [2.627, 4.693, 11.007], [0.035, 5.367, 9.669], [7.195, 8.615, 15.35], [-0.196, 8.396, 12.619], [2.908, 1.629, 12.007], [7.425, 0.154, 11.746], [5.28, 2.499, 10.212], [0.121, 3.906, 8.959], [8.699, 10.322, 7.833], [7.528, 8.244, 9.074], [6.45, 5.566, 10.386], [5.792, 3.985, 12.342], [0.103, 6.751, 8.849], [1.514, 1.746, 9.547], [2.088, 3.343, 7.323], [1.386, 5.582, 10.524], [8.399, 9.623, 9.251], [4.441, 3.161, 9.008], [7.689, 3.268, 10.638], [6.616, 1.453, 12.256], [5.295, 6.881, 6.354], [4.959, 2.471, 16.374], [6.804, 1.64, 24.246], [6.476, 10.39, 22.433], [4.216, 7.043, 20.07], [4.064, 11.207, 17.045], [-0.155, 8.689, 20.466], [9.244, 1.645, 24.195], [3.947, 10.396, 22.236], [2.651, 8.424, 20.44], [5.285, 6.21, 17.143], [0.113, 5.14, 22.722], [1.553, 5.139, 24.248], [3.994, 8.645, 24.195], [7.949, 6.89, 23.822], [0.985, 7.693, 18.074], [6.804, 5.14, 24.25], [1.226, 3.39, 22.434], [8.186, 3.257, 20.136], [6.319, 9.038, 18.662], [5.746, 8.587, 14.578], [8.707, 6.768, 20.189], [2.397, 1.748, 20.686], [1.554, 1.639, 24.248], [6.025, 10.699, 17.211], [5.002, 1.61, 20.646], [7.669, 1.403, 20.57], [6.476, 3.392, 22.434], [2.698, 6.89, 23.823], [2.699, 10.389, 23.821], [5.363, 5.142, 22.723], [3.737, 6.004, 15.792], [1.195, 1.876, 18.974], [8.873, 10.459, 20.194], [1.226, 10.39, 22.433], [-0.194, 1.407, 20.38], [5.199, 8.814, 20.582], [1.732, 10.356, 19.01], [9.33, 6.131, 18.36], [3.547, 1.694, 18.643], [2.191, 2.202, 16.69], [4.649, 5.119, 20.584], [1.92, 3.83, 19.226], [3.895, 3.247, 20.07], [0.112, 1.64, 22.722], [7.95, 3.391, 23.823], [9.244, 5.146, 24.192], [9.198, 3.397, 22.238], [7.799, 8.614, 20.074], [6.804, 8.64, 24.247], [0.114, 8.64, 22.72], [7.949, 10.39, 23.822], [1.553, 8.639, 24.246], [9.198, 10.399, 22.236], [9.197, 6.899, 22.236], [3.605, 10.59, 20.21], [7.808, 10.128, 15.401], [6.692, 3.203, 18.846], [2.076, 6.928, 16.555], [1.226, 6.889, 22.433], [3.256, 3.85, 16.351], [5.363, 8.64, 22.722], [8.203, 10.256, 18.235], [5.363, 1.64, 22.721], [5.942, 7.012, 18.926], [6.476, 6.889, 22.436], [9.245, 8.645, 24.192], [4.326, 9.707, 18.462], [2.699, 3.389, 23.824], [3.948, 3.396, 22.239], [3.994, 5.144, 24.194], [3.994, 1.642, 24.194], [3.947, 6.899, 22.238], [7.771, 2.342, 16.508], [10.104, 8.291, 14.362], [7.679, 11.153, 16.794], [5.47, 8.321, 12.872], [-0.033, 9.887, 15.0], [1.442, 5.107, 16.998], [0.972, 10.533, 11.532], [1.026, 11.247, 15.745], [0.31, 5.012, 18.692], [9.841, 3.419, 18.795], [0.821, 7.296, 15.071], [6.595, 4.902, 16.448], [0.1, 5.573, 20.496], [3.501, 6.932, 18.166], [0.012, 1.051, 17.278], [3.374, 3.366, 14.437], [1.873, 4.003, 12.256], [5.878, 6.643, 12.727], [1.274, 8.718, 19.428], [6.372, 3.322, 17.129], [6.666, 8.019, 16.8], [4.48, 4.406, 17.91], [2.312, 2.676, 13.278], [8.441, 7.772, 14.715], [7.744, 5.154, 20.585]]}, "run_times": ["melt and quench of 2 cells with the learned potential PET-MAD, 64 runs (169 atoms): 2,138 to 6,758 s each on 4 vCPUs (AMD EPYC, Intel Xeon).", "r²SCAN relaxation, 127 runs (169 atoms): 109 to 902 s each on 16 vCPUs (AMD EPYC, Intel Xeon).", "HSE06 single point, 4 runs (169 atoms): 449 to 876 s each on 16 vCPUs (AMD EPYC, Intel Xeon)."]}